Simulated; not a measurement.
{"formula": "RaMnF6", "space_group": "R-3m", "property": "magnetic ground state among collinear orders", "method": {"name": "r²SCAN+U (U = 1.7 eV on Mn)", "program": "dft", "known_error": "On oxides and halides with a U in our tests, it told rightly whether a magnet has a net moment or is an antiferromagnet in 158 of 184, missed measured ordered moments by 0.3 μB on average, and gave an order to 10 of 11 that really have none."}, "notes": ["The moments are spins alone, and a site's is that within a sphere whose radius is about 0.4 of its atom's shortest bond.", "The values with spin–orbit coupling rest on a further run, with no atom moved and the spins started along c. All the others leave it out.", "Nearly all the compounds of Ra from which the hull is built are copies of like elements' compounds, so a missing competing phase is likelier than usual.", "In our tests on five chlorides and bromides, the gap in r²SCAN with a U was up to 1.5 eV too narrow. We have tested no fluoride, whose gap may be several eV too narrow."], "caution": "Some of these results are doubtful; see the notes after them.", "values": {"magnetic_order": "ferromagnetic", "kind_of_order_is_decided_in_this_method": false, "net_moment_μB_per_formula_unit": 3.0, "magnetisation_T": 0.3, "site_moments_μB": {"Mn": 2.5}, "with_spin_orbit": {"sizes_of_spin_moments_μB": {"Mn": 2.5}, "net_spin_moment_μB_per_formula_unit": 3.0}, "without_it_on_the_same_k_points": {"sizes_of_spin_moments_μB": {"Mn": 2.5}, "net_spin_moment_μB_per_formula_unit": 3.0}, "list_of_orders": [{"order": "spins opposed in all of the Mn–Mn pairs at 4.94 Å", "energy_meV_per_magnetic_atom": -0.2}, {"order": "spins opposed in 2/3 of the Mn–Mn pairs at 4.94 Å", "energy_meV_per_magnetic_atom": -0.1}, {"order": "spins opposed in half of the Mn–Mn pairs at 4.94 Å", "energy_meV_per_magnetic_atom": -0.1}, {"order": "spins opposed in 1/3 of the Mn–Mn pairs at 4.94 Å", "energy_meV_per_magnetic_atom": -0.1}, {"order": "parallel spins", "energy_meV_per_magnetic_atom": 0}]}, "structure": {"cell": {"a": 7.472, "c": 7.243}, "sites": [["Ra", "3a", 0, 0, 0], ["Mn", "3b", 0, 0, 0.5], ["F", "18h", 0.1125, 0.8875, 0.6491]], "relaxed_in": "r²SCAN+U (U = 1.7 eV on Mn)", "starting_structure": "a guess, made by putting other elements into another crystal's structure, with its cell estimated from like compounds, by learned potentials and a fit to DFT's volumes"}, "ground_state": {"method": "r²SCAN+U", "program": "dft", "energy_above_hull_meV_per_atom": 0}, "notes_on_the_results": {"notes": ["By their coarse meshes of k-points, the list's energies can be several meV off.", "The lowest orders that were compared lie within 1 meV per magnetic atom of each other, so in this method the crystal would order only below about 10 K, if at all, unless other pairs of spins couple more strongly.", "The magnetic order is undecided, since the lowest states are too close to rank with confidence. One of them has opposed spins and no net moment, and the values are for another.", "No state is clearly lower than this one, of those found from six collinear starts. The list's distances and energies, per Mn, are from rougher runs with fewer k-points, on the structure relaxed from parallel spins. With the full k-points, and relaxed only where that promised a gain, the best other state lies 0.2 meV per Mn lower. That is so slight that parallel spins are shown by convention. The gap depends on the order: in r²SCAN+U and on the same k-points, another state, with opposed spins and no net moment, has a gap that is 0.19 eV wider. The list leaves out the state without moments, which lies at +3636."]}}